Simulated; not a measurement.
{"formula": "La6NiIn2", "space_group": "P-62m", "property": "plasma frequency and Fermi velocity", "method": {"name": "r²SCAN", "program": "The DFT code and BoltzTraP2 26.3.1", "known_error": "In our tests on 28 metals, its plasma frequencies missed the measured ones by 13% in the median and were mostly too high, most of all in the magnets Fe and FeSn, at 1.7 and 2.6 times the measured."}, "notes": ["BoltzTraP2 interpolated the bands from 468 irreducible k-points. The sums over the Fermi surface are at 300 K, without spin–orbit coupling, averaged over magnetic domains. The plasma frequency is Drude's, unscreened. All electrons are taken to have one mean free path λ, which isn't calculated. Correlations that make electrons heavier are left out.", "These are the figures of the magnetic order that is given, and can change much with that order.", "The remaining notes are on the crystal's structure and ground state.", "r²SCAN can give a metal moments that are too large, or that the real one lacks, and can choose the wrong order."], "caution": "The crystal's structure or ground state is in some doubt; see the notes after the results.", "structure": {"cell": {"a": 9.169, "c": 3.906}, "sites": [["La", "3f", 0.4058, 0, 0], ["La", "3g", 0.7691, 0, 0.5], ["Ni", "1a", 0, 0, 0], ["In", "2d", "1/3", "2/3", 0.5]], "relaxed_in": "r²SCAN", "starting_structure": "a calculated one from the Alexandria database"}, "values": {"plasma_frequency_eV": 1.97, "rms_fermi_velocity_1e5_m_per_s": 2.5, "resistivity_times_mean_free_path_1e-16_ohm_m2": 34.7, "lowest_plasma_frequency_eV": 1.25, "highest_plasma_frequency_eV": 2.92, "resistivity_times_mean_free_path_along_best_axis_1e-16_ohm_m2": 17.5, "resistivity_times_mean_free_path_along_worst_axis_1e-16_ohm_m2": 68.1, "spin_polarisation_of_current_percent": 9}, "ground_state": {"method": "r²SCAN", "program": "dft", "energy_above_hull_meV_per_atom": 36, "magnetic_order": "ferrimagnetic", "kind_of_order_is_decided_in_this_method": false}, "notes_on_the_results": {"notes": ["The plasma frequency is 1.25 eV in the ab plane and 2.92 along c, with a root mean square of 1.97.", "The resistivity times λ is 68.1 × 10⁻¹⁶ Ω m² in the ab plane and 17.5 along c, with a harmonic mean of 34.7.", "The mean plasma frequency is 1.45 eV for the majority spin and 1.33 eV for the minority spin, which add in squares. In these sums the two spins have 0.37 and 0.38 states per eV and atom, with root-mean-square velocities of 2.63 and 2.38 × 10⁵ m/s. With one relaxation time, the current's spin polarisation is 9%, in favour of the majority spin.", "The remaining notes are on the crystal's structure and ground state.", "The magnetic order is undecided, since the lowest states are too close to rank with confidence.", "In its magnetic order, a distortion shifts atoms by up to 0.04 Å, which is averaged out in the structure that is given."]}, "run_times": {"this_property": ["r²SCAN single point with band energies, 7 runs (18 atoms, 234 k-points, spin-polarised): from 3.5 min (bands at 40 k-points) to 12 min (bands at 320 k-points) on 16 vCPUs, summing to 51 min.", "BoltzTraP2, band interpolation and Boltzmann transport, 4 runs (18 atoms): from 3 s (32 bands, 40 irreducible k-points) to 10 s (33 bands, 468 irreducible k-points) on 4 vCPUs (AMD EPYC), summing to 20 s.", "Together these used 14 vCPU-hours."]}}